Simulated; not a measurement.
{"formula": "Hf2Ni2Ga", "space_group": "P4/mbm", "property": "optical response and colour of a metal", "method": {"name": "r²SCAN", "program": "dft", "known_error": "In our tests on 21 metals, its reflectance near 633 nm missed the measured one by 4 percentage points in the median, but by 19 to 28 in copper, TiN and AuAl₂, and in an earlier test by 38 in VN."}, "notes": ["The spectrum is that of independent particles, without local fields or spin–orbit coupling. The free electrons' damping isn't calculated, but taken as 0.1 eV. The transitions between bands are smeared by 0.1 eV, and their lifetimes, which would smooth peaks and dips, are left out.", "A reflectance is a flat surface's at normal incidence, and the colour is that of its mirror reflection in daylight. They and ε are means over polarisations. The film is free-standing and has that mean ε, and the sunlight is AM1.5G. The sphere is far smaller than the wavelength, and a value for a range is a mean over photon energy.", "The lowest plasmon is taken as the first energy at which ε₁ rises through zero with an ε₂ under 2, or under 5 if that zero is sharp. The strongest peak of energy loss can lie far higher. Over 8 eV ε₁ often grazes zero, so the plasmon can be many eV wide, and another zero could have counted. Its energy hasn't been tested against measurement."], "values": {"unscreened_plasma_energy_of_free_electrons_eV": 3.94, "least_unscreened_plasma_energy_over_polarisations_eV": 2.57, "polarisation_of_plasmon_and_onset": "along c", "lowest_plasmon_eV": 16.81, "interband_onset_eV": null, "reflectance_percent": {"450 nm": 49, "550 nm": 51, "633 nm": 54, "650 nm": 55}, "permittivity_at_633_nm": {"ε1": 1.3, "ε2": 19}, "interband_ε2": {"0.5 eV": 46, "0.75 eV": 39, "1 eV": 31, "1.25 eV": 33, "1.5 eV": 32, "2 eV": 19, "3 eV": 16, "5 eV": 10}, "colour_CIELAB": {"L*": 77, "a*": 0, "b*": 1, "C*": 1}, "sunlight_absorbed_by_an_opaque_piece_percent": 42, "daylight_through_a_10_nm_film_percent": 23, "width_of_hyperbolic_range_eV": 0.0, "absorption_of_a_small_sphere_in_water_um2_per_um3": {"400 to 700 nm": 14, "700 to 1350 nm": 4.3}, "mean_interband_ε2_from_800_to_2500_nm": 35}, "structure": {"cell": {"a": 6.908, "c": 3.282}, "sites": [["Hf", "4g", 0.1712, 0.6712, 0], ["Ni", "4h", 0.3734, 0.8734, 0.5], ["Ga", "2b", 0, 0, 0.5]], "relaxed_in": "r²SCAN", "starting_structure": "a calculated one from the Open Quantum Materials Database"}, "ground_state": {"method": "r²SCAN", "program": "dft", "energy_above_hull_meV_per_atom": 33, "magnetic_order": "none"}, "notes_on_the_results": {"notes": ["The free electrons' plasma energy is 3.94 eV (2.6 across c and 5.8 along c). The plasmon is given for light polarised along c, where the crystal conducts best. That polarisation's ε₁ first rises through zero at 2.11 eV, but with an ε₂ of 11 that is too damped to count as a plasmon. The lowest zero that is sharp, or has little loss, is the plasmon at 16.81 eV.", "For light polarised along c, the ε₂ of the transitions between bands is already over 1 at 0.3 eV, the lowest energy that is looked at, so no onset is given. A clear window, in which it stays under 1 just above the plasmon, is looked for only where the plasmon lies under 5 eV.", "At 633 nm, by axis, ε is 4.6 + 22i across c and −5.4 + 12i along c. Depending on the polarisation, it reflects 53% across c and 57% along c, a contrast of 4 points.", "The absorption of a small sphere of it in water has no strong, clear peak between 0.5 and 5 eV, but rises to 53 μm² per μm³ by 5 eV. The sphere's plasmon needs ε₁ near −3.5 and a small ε₂.", "From 0.45 eV to 2.10 eV, ε₁ is negative for one polarisation and positive for another, and that is the widest of several such stretches. But to count as hyperbolic it has to be larger in size than ε₂ in both, and no such range is 0.05 eV wide. Within that stretch it comes nearest at 1.14 eV, where ε is 14 + 34i across c and −9.7 + 24i along c."]}, "run_times": {"this_property": ["r²SCAN single point with independent-particle optics (10 atoms, 400 k-points, 200-point k-mesh for the optics, 192 bands, k·p interpolation between the k-points): 2.3 min on 4 vCPUs (AMD EPYC)."]}}